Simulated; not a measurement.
{"formula": "NaAlGe", "space_group": "P4/nmm", "property": "sound speeds, the Debye temperature, and rough estimates of the thermal conductivity", "method": {"name": "Christoffel's equation for sound, starting from the crystal as relaxed in PBE+D3", "program": "dft", "run_in": "PBE+D3", "by_quantity": ["Debye temperature, longitudinal speed of sound, transverse speed of sound: PBE+D3, from the elastic constants"], "in_general": "The elastic constants, from strained cells in the ground state's own method, give the speeds and the Debye temperature. Cahill's model gives the conductivity of a glass, and Slack's formula a rough one for the crystal, with no scattering calculated and the anharmonicity guessed from Poisson's ratio. In our test on 51 measured crystals, with r²SCAN's elastic constants, Slack's was typically off by a factor of 2.6, either way. The ground state's own program gives the stresses. Our own scripts fit the elastic constants to them, and apply the published formulas."}, "structure": {"origin_choice": 2, "cell": {"a": 4.118, "c": 7.275}, "sites": [["Na", "2c", 0.25, 0.25, 0.3624], ["Al", "2a", 0.75, 0.25, 0], ["Ge", "2c", 0.25, 0.25, 0.7806]], "relaxed_in": "PBE+D3", "starting_structure": "a measured one from the Crystallography Open Database"}, "values": {"longitudinal_sound_speed_of_a_polycrystal_in_km/s": 4.75, "shear_sound_speed_of_a_polycrystal_in_km/s": 2.7, "Debye_mean_of_the_sound_speeds_in_km/s": 2.99, "highest_sound_speed_in_any_direction_in_km/s": 5.12, "lowest_sound_speed_in_any_direction_in_km/s": 2.47, "acoustic_impedance_of_a_polycrystal_in_MRayl": 15.7, "Debye_temperature_from_the_elastic_constants_in_K": 325, "least_lattice_thermal_conductivity_at_300_K_by_Cahill's_model_in_W/(m_K)": 0.7, "lattice_thermal_conductivity_at_300_K_by_Slack's_formula_in_W/(m_K)": null}, "notes_on_the_results": {"notes": ["Sound, from the elastic constants by the DFT code's PBE+D3: in a polycrystal 4.75 km/s lengthwise and 2.70 in shear, from a bulk modulus of 42.5 GPa, a shear modulus of 24.0 GPa and a density of 3.30 g/cm³. Its acoustic impedance is 15.7 MRayl.", "The three waves' speeds in km/s are 5.12, 2.56 and 2.47 along a; 4.70, 2.56 and 2.56 along c. Over all directions they range from 2.47 to 5.12.", "Debye temperature: 325 K, from a mean speed of 2.99 km/s, which is over the single crystal's directions and weights the slowest waves most.", "Cahill's model gives 0.70 W/(m K) at 300 K for the conductivity that its lattice would have as a glass, which is roughly the least that it could have.", "In PBE+D3 it is a metal, whose electrons carry and scatter heat, so Slack's estimate is left out."]}, "run_times": {"this_calculation": ["PBE+D3 relaxation in a fixed cell for the elastic constants, 4 runs (6 atoms, 2,890 k-points): from 14 s (4 steps) to 33 s (6 steps) on 16 vCPUs (AMD EPYC), summing to 94 s."]}}